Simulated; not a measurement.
{"material": "amorphous SiO₂/largely crystalline HfO₂ with an oxide layer of 75% P and 25% Ge", "family": "dipole layers between amorphous silica and largely crystalline hafnia", "design": {"dopant": "P", "codopant": "Ge", "share": 25}, "added_cations_1e14_per_cm2": {"Ge": 1.81, "P": 5.44}, "method": "Learned potentials made this structure. NEP89 quenched the two films, and PET-MAD relaxed them, and then, with every mass set to 25 u, melted the middle of the stack at 5000 K, held it at 3200 K for 4.5 ps, cooled it to 1400 K in 9 ps and then to 100 K, and relaxed it. r²SCAN at 500 eV (PAW, Γ point, dipole correction) then relaxed it for up to 12 steps, towards 0.12 eV/Å. Atoms tagged 0 stayed where the potentials put them, and those tagged 2 moved as one body. The undoped stacks' and crystalline oxides' values were calculated beforehand in the DFT code, with the same PAW files. A threshold shift is the vacuum step of a blank, which is the same stack with a layer of HfO₂, less this stack's. In trials with P alone, no chain of bonds joined the silica to the hafnia in 3 of 16 cells. The shift of such a cell is that of two separate faces with the oxide between them, and not of a bonded gate stack.", "check_against_measurements": "This method missed its check: for six elements, differences between mean shifts were 0.32 V off, where 0.25 was allowed and predicting no change gives 0.44. That supports a large change's direction, and not its size. The other quantities are unchecked. No measured shift was compared for Ge. No measured shift was compared for P.", "limits": "There is no silicon channel, gate metal or fixed charge, and the layer was put at the interface by hand. The potentials have no explicit long-range electrostatics. PET-MAD's energies favour large dipoles more than r²SCAN's do, so it probably exaggerates differences between layers. The slab's free faces can set its gap. The melt's height is fixed by an assumed volume for each oxide, which the added thickness mostly repeats.", "note": "This is one small glass. Its step scatters from glass to glass by 0.6 to 1.2 V, depending on the layer, so only the mean of many is a prediction. A state's shares are as the DFT code divides it among the atoms, and another division would give other shares.", "zero_of_the_shifts": "The blank only adds HfO₂ to HfO₂, which should shift nothing, yet its vacuum step lies 0.26 ± 0.05 V from that of the stack with no layer, for an unknown cause. So the zero of these shifts is unsure by about that much, and those from the blank were mostly more negative than the measured ones. This layer's mean shift is negative from the blank and positive from the stack with no layer, so the calculation doesn't show which way it moves a threshold.", "threshold_shift_of_all_cells_V": {"mean": -0.185, "standard_error": 0.107, "cells": 119, "mean_from_the_stack_with_no_layer": 0.08}, "r2SCAN": {"vacuum_step_hafnia_less_silica_eV": -1.602, "slab_gap_eV": 3.72, "highest_filled_state_shares": {"Si": 0.0, "O": 0.94, "Hf": 0.01, "P": 0.04, "Ge": 0.0}, "lowest_empty_state_shares": {"Si": 0.0, "O": 0.4, "Hf": 0.6, "P": 0.0, "Ge": 0.0}, "threshold_shift_V": 0.751, "largest_force_left_eV_per_angstrom": 0.073, "dopants": {"Ge": {"effective_coordination_number": 4.43, "oxygen_bond_angstrom": 1.8, "share_of_its_oxygens_on_Si": 0.0, "share_of_its_oxygens_on_Hf": 0.25}, "P": {"effective_coordination_number": 3.78, "oxygen_bond_angstrom": 1.537, "share_of_its_oxygens_on_Si": 0.1, "share_of_its_oxygens_on_Hf": 0.29}}, "Si_O_Si_bridges": 47, "oxygens_on_one_Si": 2, "O_O_bonds": 0}, "structure_from_the_learned_potentials": {"cell_angstrom": [10.5, 10.5, 30.0], "elements": "Si O Si O O O O O O Si O O O O Si Si O Si O Si O O O O Si O Si Si O O Si O O Si Si Si O O O Si O Si O O O Si Si Si Si O O O O O O O O O O O Si Si O O Si O O Si O O O O O O O Hf Hf O O Hf O O O Hf O O Hf O Hf O O Hf O Hf O O Hf Hf O O Hf O O Hf O O O O Hf Hf Hf O O O O O Hf O Hf O O O O O O O O Hf Hf O O O Hf Hf Hf O O O O O O Hf Hf O O P O O O P O O O O O P O O P O P O O O O Ge O O O Ge P", "tags": "000101000011010100011110011110011111011001010010000110010001110111100011112121111121212121212111112212112121222211122122222112111221221212221222111111111111111111111111111", "positions_angstrom": [[9.522, 5.212, 6.424], [1.116, 10.161, 7.634], [8.882, 2.516, 6.417], [0.827, 9.388, 12.43], [2.77, 6.05, 5.591], [8.375, 2.675, 12.546], [8.828, 3.955, 5.64], [6.67, 3.954, 8.99], [2.35, 8.626, 5.709], [1.227, 9.735, 6.045], [0.393, 6.935, 12.46], [8.956, 5.247, 12.47], [7.623, 1.512, 6.15], [4.506, 8.314, 10.057], [9.323, 7.994, 6.364], [3.298, 4.526, 9.159], [2.025, 3.406, 5.329], [4.542, 7.228, 8.875], [2.175, 1.933, 7.38], [3.766, 1.084, 10.762], [8.662, 1.012, 10.697], [0.798, 1.796, 9.597], [2.685, 2.118, 11.416], [5.944, 7.46, 8.056], [6.15, 8.318, 6.676], [3.907, 10.292, 11.719], [9.334, 6.73, 11.976], [10.229, 7.942, 9.457], [3.037, 0.529, 9.382], [8.635, 5.38, 7.792], [1.447, 2.0, 5.922], [7.26, 9.328, 10.47], [5.325, 1.7, 10.696], [7.194, 9.006, 12.082], [9.25, 3.824, 11.772], [1.42, 2.86, 10.714], [1.71, 0.561, 5.202], [4.201, 3.232, 9.287], [5.685, 8.508, 12.406], [3.375, 7.465, 6.16], [9.518, 6.581, 5.581], [8.627, 1.093, 12.332], [7.717, 8.217, 6.256], [4.201, 5.805, 9.567], [3.365, 7.484, 7.785], [2.111, 4.739, 6.305], [1.43, 7.967, 11.781], [8.258, 4.146, 8.767], [6.875, 0.624, 7.316], [3.033, 4.495, 7.601], [9.944, 7.774, 7.87], [7.618, 10.419, 12.824], [0.283, 3.286, 11.766], [5.924, 9.937, 6.768], [8.842, 2.826, 8.015], [9.805, 9.452, 9.818], [4.935, 7.755, 5.704], [0.576, 4.932, 6.804], [10.242, 9.147, 5.675], [1.234, 7.906, 10.152], [8.406, 10.222, 9.742], [5.676, 2.664, 9.38], [5.98, 1.523, 8.308], [9.371, 6.87, 10.329], [4.288, 8.734, 11.598], [8.902, 4.099, 10.221], [8.294, 7.878, 12.448], [1.67, 0.915, 8.532], [10.326, 1.927, 6.045], [8.086, 10.448, 8.161], [1.959, 4.256, 10.026], [2.995, 7.882, 12.164], [6.526, 9.412, 19.177], [10.407, 5.535, 15.451], [1.375, 4.704, 24.794], [1.357, 10.474, 19.515], [8.381, 6.148, 23.264], [10.147, 1.19, 19.178], [1.051, 9.928, 17.06], [10.138, 7.848, 20.705], [8.365, 8.934, 20.802], [1.285, 1.183, 21.161], [6.624, 2.313, 22.788], [10.073, 2.548, 20.637], [1.369, 2.26, 24.731], [6.688, 6.348, 19.215], [3.124, 3.556, 24.37], [8.393, 6.451, 21.125], [6.625, 3.563, 24.374], [5.042, 3.72, 20.745], [4.878, 9.954, 24.79], [3.137, 2.762, 20.682], [10.122, 7.556, 22.773], [3.036, 7.847, 20.647], [8.342, 1.169, 21.106], [3.127, 9.337, 19.175], [8.493, 10.336, 19.27], [4.773, 10.397, 19.548], [6.628, 10.283, 22.977], [8.381, 9.96, 24.788], [6.675, 2.534, 20.764], [3.128, 5.027, 22.978], [6.174, 3.655, 18.338], [6.62, 7.854, 20.618], [10.125, 10.282, 22.967], [7.012, 1.493, 18.941], [3.123, 2.306, 22.782], [10.053, 3.948, 19.165], [4.879, 0.897, 23.268], [10.128, 8.809, 24.356], [1.376, 0.894, 23.256], [10.117, 2.31, 22.777], [3.103, 1.304, 19.37], [1.48, 6.42, 21.074], [8.607, 10.044, 17.238], [8.377, 2.268, 24.74], [4.879, 6.145, 23.267], [4.235, 0.117, 15.446], [3.13, 8.808, 24.36], [6.639, 7.561, 22.782], [3.132, 7.554, 22.778], [3.13, 10.279, 22.97], [4.872, 4.706, 24.798], [2.182, 6.483, 16.064], [4.824, 8.927, 20.973], [1.378, 7.512, 24.726], [5.025, 1.147, 21.108], [1.22, 5.098, 19.338], [8.522, 5.325, 19.296], [8.388, 7.517, 24.739], [6.628, 5.033, 22.985], [1.388, 9.013, 20.999], [8.376, 0.901, 23.262], [1.378, 6.14, 23.26], [4.963, 5.181, 19.195], [4.871, 2.263, 24.744], [8.173, 3.78, 20.677], [4.884, 7.513, 24.737], [8.378, 4.711, 24.795], [10.127, 5.027, 22.974], [4.662, 6.414, 20.836], [6.634, 8.81, 24.366], [10.124, 3.557, 24.366], [1.379, 9.954, 24.781], [3.144, 4.332, 19.256], [9.195, 6.368, 16.114], [1.333, 3.682, 20.87], [1.722, 10.5, 14.431], [7.411, 2.295, 16.498], [0.41, 10.125, 13.721], [3.286, 8.523, 16.65], [10.076, 0.805, 13.161], [8.62, 5.53, 17.257], [5.155, 1.403, 17.489], [10.144, 6.476, 19.268], [3.032, 7.101, 17.224], [4.576, 2.753, 15.434], [2.747, 1.331, 16.746], [6.531, 2.296, 17.645], [2.278, 7.01, 18.595], [4.184, 1.545, 16.129], [8.29, 6.85, 15.078], [4.337, 6.368, 17.524], [1.271, 4.61, 17.348], [10.224, 9.201, 19.171], [9.96, 9.261, 16.578], [10.04, 7.538, 16.809], [1.953, 4.221, 14.874], [10.045, 9.347, 14.719], [2.537, 10.137, 16.054], [1.354, 5.047, 15.902]]}, "structure_after_r2SCAN": {"cell_angstrom": [10.5, 10.5, 30.0], "elements": "Si O Si O O O O O O Si O O O O Si Si O Si O Si O O O O Si O Si Si O O Si O O Si Si Si O O O Si O Si O O O Si Si Si Si O O O O O O O O O O O Si Si O O Si O O Si O O O O O O O Hf Hf O O Hf O O O Hf O O Hf O Hf O O Hf O Hf O O Hf Hf O O Hf O O Hf O O O O Hf Hf Hf O O O O O Hf O Hf O O O O O O O O Hf Hf O O O Hf Hf Hf O O O O O O Hf Hf O O P O O O P O O O O O P O O P O P O O O O Ge O O O Ge P", "tags": "000101000011010100011110011110011111011001010010000110010001110111100011112121111121212121212111112212112121222211122122222112111221221212221222111111111111111111111111111", "positions_angstrom": [[9.522, 5.212, 6.424], [1.116, 10.161, 7.634], [8.882, 2.516, 6.417], [0.891, 9.482, 12.214], [2.77, 6.05, 5.591], [8.341, 2.744, 12.499], [8.828, 3.955, 5.64], [6.67, 3.954, 8.99], [2.35, 8.626, 5.709], [1.227, 9.735, 6.045], [0.409, 7.028, 12.427], [8.98, 5.31, 12.459], [7.623, 1.512, 6.15], [4.518, 8.326, 10.045], [9.323, 7.994, 6.364], [3.304, 4.527, 9.156], [2.025, 3.406, 5.329], [4.542, 7.228, 8.875], [2.175, 1.933, 7.38], [3.765, 1.101, 10.762], [8.597, 1.076, 10.613], [0.798, 1.804, 9.595], [2.674, 2.127, 11.417], [5.944, 7.46, 8.056], [6.15, 8.318, 6.676], [3.912, 10.304, 11.713], [9.356, 6.788, 11.948], [10.236, 7.96, 9.442], [3.036, 0.537, 9.384], [8.635, 5.38, 7.792], [1.447, 2.0, 5.922], [7.226, 9.373, 10.451], [5.322, 1.718, 10.698], [7.194, 9.059, 12.062], [9.257, 3.884, 11.76], [1.417, 2.875, 10.706], [1.71, 0.561, 5.202], [4.202, 3.231, 9.27], [5.698, 8.537, 12.402], [3.375, 7.465, 6.16], [9.518, 6.581, 5.581], [8.578, 1.172, 12.238], [7.717, 8.217, 6.256], [4.208, 5.806, 9.566], [3.365, 7.484, 7.785], [2.111, 4.739, 6.305], [1.465, 8.0, 11.698], [8.258, 4.146, 8.767], [6.875, 0.624, 7.316], [3.033, 4.495, 7.601], [9.944, 7.774, 7.87], [7.616, 10.486, 12.786], [0.283, 3.332, 11.752], [5.924, 9.937, 6.768], [8.842, 2.826, 8.015], [9.791, 9.46, 9.831], [4.935, 7.755, 5.704], [0.576, 4.932, 6.804], [10.242, 9.147, 5.675], [1.261, 7.906, 10.077], [8.392, 10.233, 9.728], [5.675, 2.666, 9.376], [5.98, 1.523, 8.308], [9.397, 6.872, 10.303], [4.307, 8.752, 11.584], [8.913, 4.142, 10.211], [8.332, 7.962, 12.362], [1.67, 0.915, 8.532], [10.326, 1.927, 6.045], [8.086, 10.448, 8.161], [1.963, 4.262, 10.014], [3.011, 7.897, 12.134], [6.462, 9.794, 18.781], [10.311, 5.846, 15.132], [1.31, 5.098, 24.403], [1.307, 10.844, 19.11], [8.315, 6.543, 22.873], [10.093, 1.546, 18.791], [1.061, 10.249, 16.756], [10.083, 8.226, 20.318], [8.309, 9.318, 20.393], [1.226, 1.56, 20.766], [6.558, 2.708, 22.397], [10.017, 2.901, 20.256], [1.303, 2.655, 24.34], [6.626, 6.723, 18.854], [3.059, 3.951, 23.979], [8.319, 6.852, 20.753], [6.56, 3.958, 23.984], [4.997, 4.111, 20.38], [4.813, 10.349, 24.4], [3.088, 3.134, 20.296], [10.057, 7.95, 22.382], [2.978, 8.225, 20.258], [8.279, 1.542, 20.718], [3.085, 9.694, 18.76], [8.436, 10.706, 18.858], [4.707, 10.772, 19.155], [6.563, 10.678, 22.586], [8.316, 10.355, 24.398], [6.617, 2.906, 20.371], [3.063, 5.422, 22.588], [6.119, 4.024, 17.973], [6.558, 8.245, 20.231], [10.06, 10.677, 22.576], [7.017, 1.886, 18.535], [3.058, 2.7, 22.392], [9.989, 4.305, 18.815], [4.813, 1.292, 22.878], [10.063, 9.204, 23.966], [1.311, 1.289, 22.865], [10.052, 2.704, 22.386], [3.038, 1.678, 18.982], [1.43, 6.805, 20.69], [8.594, 10.384, 16.84], [8.311, 2.662, 24.349], [4.813, 6.54, 22.876], [4.266, 0.401, 15.138], [3.064, 9.203, 23.97], [6.573, 7.956, 22.391], [3.067, 7.949, 22.387], [3.065, 10.674, 22.579], [4.807, 5.101, 24.408], [2.108, 6.779, 15.678], [4.76, 9.323, 20.592], [1.312, 7.907, 24.335], [4.964, 1.538, 20.706], [1.164, 5.449, 18.972], [8.453, 5.68, 18.969], [8.323, 7.912, 24.348], [6.562, 5.428, 22.594], [1.335, 9.396, 20.594], [8.311, 1.296, 22.871], [1.312, 6.535, 22.869], [4.912, 5.546, 18.82], [4.806, 2.658, 24.353], [8.111, 4.153, 20.344], [4.818, 7.908, 24.346], [8.312, 5.106, 24.404], [10.062, 5.422, 22.584], [4.596, 6.805, 20.443], [6.568, 9.205, 23.976], [10.058, 3.952, 23.975], [1.314, 10.349, 24.39], [3.096, 4.697, 18.892], [9.121, 6.676, 15.83], [1.282, 4.048, 20.498], [1.758, 10.745, 14.124], [7.376, 2.721, 16.106], [0.464, 10.26, 13.465], [3.248, 8.803, 16.242], [10.092, 0.902, 12.92], [8.556, 5.8, 16.945], [5.139, 1.78, 17.115], [10.08, 6.819, 18.928], [2.975, 7.397, 16.824], [4.559, 3.046, 14.998], [2.742, 1.659, 16.356], [6.502, 2.685, 17.254], [2.223, 7.346, 18.196], [4.18, 1.859, 15.734], [8.178, 7.187, 14.847], [4.275, 6.658, 17.112], [1.216, 4.921, 16.992], [10.17, 9.547, 18.757], [9.975, 9.533, 16.323], [9.983, 7.808, 16.556], [1.83, 4.51, 14.506], [10.15, 9.464, 14.48], [2.553, 10.438, 15.733], [1.267, 5.35, 15.542]]}, "run_times": ["melt and quench of 2 cells with the learned potential PET-MAD, 64 runs (171 atoms): 2,592 to 8,457 s each on 4 vCPUs (AMD EPYC, Intel Xeon).", "r²SCAN relaxation, 127 runs (171 atoms): 116 to 1,870 s each on 16 vCPUs (AMD EPYC, Intel Xeon).", "HSE06 single point, 4 runs (171 atoms): 499 to 594 s each on 16 vCPUs (AMD EPYC)."]}